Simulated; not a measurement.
{"formula": "Ba3MgIn2", "space_group": "P4/mmm", "property": "optical response and colour of a metal", "method": {"name": "r²SCAN", "program": "dft", "known_error": "In our tests on 21 metals, its reflectance near 633 nm missed the measured one by 4 percentage points in the median, but by 19 to 28 in copper, TiN and AuAl₂, and in an earlier test by 38 in VN."}, "notes": ["The spectrum is that of independent particles, without local fields or spin–orbit coupling. The free electrons' damping isn't calculated, but taken as 0.1 eV. The transitions between bands are smeared by 0.1 eV, and their lifetimes, which would smooth peaks and dips, are left out.", "A reflectance is a flat surface's at normal incidence, and the colour is that of its mirror reflection in daylight. They and ε are means over polarisations. The film is free-standing and has that mean ε, and the sunlight is AM1.5G. The sphere is far smaller than the wavelength, and a value for a range is a mean over photon energy. The dip is the lowest clear local minimum from 390 to 750 nm, and its place is only rough.", "The lowest plasmon is taken as the first energy at which ε₁ rises through zero with an ε₂ under 2, or under 5 if that zero is sharp. The strongest peak of energy loss can lie far higher. Over 8 eV ε₁ often grazes zero, so the plasmon can be many eV wide, and another zero could have counted. Its energy hasn't been tested against measurement."], "structure": {"cell": {"a": 4.281, "c": 13.044}, "sites": [["Ba", "1a", 0, 0, 0], ["Ba", "2g", 0, 0, 0.32], ["Mg", "1d", 0.5, 0.5, 0.5], ["In", "2h", 0.5, 0.5, 0.1626]], "relaxed_in": "r²SCAN", "starting_structure": "a calculated one from the Alexandria database"}, "values": {"unscreened_plasma_energy_of_free_electrons_eV": 3.43, "least_unscreened_plasma_energy_over_polarisations_eV": 2.84, "polarisation_of_plasmon_and_onset": "across c", "lowest_plasmon_eV": 8.84, "interband_onset_eV": null, "reflectance_percent": {"450 nm": 51, "550 nm": 60, "633 nm": 62, "650 nm": 62}, "permittivity_at_633_nm": {"ε1": -8.1, "ε2": 12}, "dip_in_reflectance": {"wavelength_nm": 400, "reflectance_percent": 45}, "interband_ε2": {"0.5 eV": 50, "0.75 eV": 46, "1 eV": 24, "1.25 eV": 21, "1.5 eV": 19, "2 eV": 12, "3 eV": 5.3, "5 eV": 2.7}, "plasmonic_quality_−ε1/ε2_at_633_nm": 0.65, "colour_CIELAB": {"L*": 82, "a*": -2, "b*": 7, "C*": 7}, "sunlight_absorbed_by_an_opaque_piece_percent": 38, "daylight_through_a_10_nm_film_percent": 39, "width_of_hyperbolic_range_eV": 0.0, "absorption_of_a_small_sphere_in_water_um2_per_um3": {"400 to 700 nm": 34, "700 to 1350 nm": 6.7}, "mean_interband_ε2_from_800_to_2500_nm": 31}, "ground_state": {"method": "r²SCAN", "program": "dft", "energy_above_hull_meV_per_atom": 75, "magnetic_order": "none"}, "notes_on_the_results": {"notes": ["The free electrons' plasma energy is 3.43 eV (3.7 across c and 2.8 along c). The plasmon is given for light polarised across c, where the crystal conducts best. With the transitions between bands, the lowest plasmon lies at 8.84 eV, where that polarisation's ε₁ rises through zero and ε₂, with the free electrons' part, is 0.43.", "For light polarised across c, the ε₂ of the transitions between bands is already over 1 at 0.3 eV, the lowest energy that is looked at, so no onset is given. A clear window, in which it stays under 1 just above the plasmon, is looked for only where the plasmon lies under 5 eV.", "Between 0.5 and 5 eV, a small sphere of it in water absorbs with its most prominent peak at 3.54 eV, where its cross-section for each volume is 94 μm² per μm³ and ε is −2.6 + 2.7i. By 5 eV that cross-section has risen further, to 140. The sphere's plasmon needs ε₁ near −3.5 and a small ε₂."]}, "run_times": {"this_property": ["r²SCAN single point with independent-particle optics (6 atoms, 256 k-points, 128-point k-mesh for the optics, 114 bands, k·p interpolation between the k-points): 44 s on 4 vCPUs (AMD EPYC)."]}}